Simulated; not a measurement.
{"formula": "InPuBr4", "space_group": "C2/c", "property": "orbital make-up of the electronic states", "method": {"name": "r²SCAN+U (U = 1 eV on Pu), with Löwdin's projections of the states", "program": "dft", "known_error": "We haven't tested it with a U on an f shell, and without a U another choice of orbitals often changes a share by 10 to 60% of itself, and typically moves a centre by 0.1 eV, or by 0.3 for an early metal's d and 0.7 for a metal's p."}, "notes": ["The DFT code projects the states on free atoms' orbitals, made orthogonal by Löwdin's method, and our own script averages over energy, so counts and shares are approximate.", "A shell's centre is the mean energy of the middle 80% of its filled states, over all its element's atoms, and its marks are the means around their 10% and 90% points. Its count includes its share of the bonds, so a formally empty shell has one too.", "Energies are from the valence-band top, and states are counted down to −12 eV, or −17 for In 5s, In 5p, Pu 6d and Br 4p. A shell may have gaps between its marks, so its centre is a mean and needn't be a level. Weight in a distant band can pull a mark far out, and the centre too.", "The U lowers the filled states of the shell that it acts on and raises the empty ones, so these figures depend on its size.", "In reality the 5f states of Pu are much changed by spin–orbit coupling and by correlation, which are left out, so their figures are only a rough guide.", "The shares of the highest filled and the lowest empty state are means over any states that are degenerate with them. Those within 0.3 eV can differ, since a flatter band nearby can outweigh that state.", "The rest of the states lies in shells that aren't named, such as most elements' outer s, or in no orbital, as between the atoms. Most metals' empty p shells aren't projected on, so their neighbours' counts and shares take in part of that weight.", "The d shell of Pu is wide enough to take in part of the neighbours' states, so its weight in the filled states can be too high.", "These states are calculated without spin–orbit coupling, which would split Br 4p and In 5p.", "The remaining notes are on the crystal's structure and ground state.", "r²SCAN+U can choose the wrong magnetic order, or give one to a crystal that really has none."], "caution": "The crystal's structure or ground state is in some doubt; see the notes after the results.", "structure": {"cell": {"a": 9.932, "b": 15.458, "c": 7.278, "beta": 126.25}, "sites": [["In", "4e", 0, 0.1504, 0.25], ["Pu", "4e", 0, 0.5863, 0.25], ["Br", "8f", 0.1603, 0.2839, 0.6702], ["Br", "8f", 0.2187, 0.463, 0.2301]], "relaxed_in": "r²SCAN+U (U = 1 eV on Pu)", "starting_structure": "a calculated one from the Alexandria database"}, "values": {"filled_shells": {"In 5s": {"electrons_per_atom": 1.9, "centre_eV": -2.21, "lower_mark_eV": -4.2, "upper_mark_eV": -0.3}, "In 5p": {"electrons_per_atom": 0.8, "centre_eV": null, "lower_mark_eV": null, "upper_mark_eV": -1.2}, "Pu 6d": {"electrons_per_atom": 1.8, "centre_eV": null, "lower_mark_eV": null, "upper_mark_eV": -1.8}, "Pu 5f": {"electrons_per_atom": 5.2, "centre_eV": -0.99, "lower_mark_eV": -2.2, "upper_mark_eV": -0.4}, "Br 4p": {"electrons_per_atom": 5.3, "centre_eV": -2.37, "lower_mark_eV": -3.6, "upper_mark_eV": -1.2}}, "shares_within_0.3_eV_of_the_valence_band_top_percent": {"Br 4p": 39, "In 5s": 33, "Pu 5f": 23, "In 5p": 2, "Pu 6d": 2, "the rest": 1}, "shares_within_0.3_eV_of_the_conduction_band_bottom_percent": {"Pu 5f": 91, "Br 4p": 6, "Pu 6d": 1, "the rest": 1}, "shares_of_the_highest_filled_state_percent": {"Br 4p": 48, "In 5s": 37, "Pu 5f": 11, "In 5p": 2, "Pu 6d": 1, "the rest": 1}, "shares_of_the_lowest_empty_state_percent": {"Pu 5f": 96, "Br 4p": 3, "the rest": 1}, "other_spins_edge_below_the_valence_band_top_eV": 0.13, "other_spins_edge_above_the_conduction_band_bottom_eV": 1.71, "top_and_bottom_have_opposite_spins": false}, "ground_state": {"method": "r²SCAN+U", "program": "dft", "energy_above_hull_meV_per_atom": 17, "magnetic_order": "ferromagnetic", "kind_of_order_is_decided_in_this_method": false}, "notes_on_the_results": {"notes": ["Part of In 5p lies far down, among the s bands, which pull its lower mark down to −14.3 eV, and can pull its centre too, which comes out at −4.14 eV, so neither is given as a value.", "Part of Pu 6d lies far down, among the s bands, which pull its lower mark down to −14.6 eV, and can pull its centre too, which comes out at −4.83 eV, so neither is given as a value.", "The remaining notes are on the crystal's structure and ground state.", "The ground state's moments on plutonium are the spins alone, without the orbital moments that spin–orbit coupling brings. The real moments on plutonium, and their order, may be quite different, or they may vanish.", "The magnetic order is undecided, since the lowest states are too close to rank with confidence.", "The gap depends on the order: in r²SCAN+U and on the same k-points, another state, with opposed spins and no net moment, has a gap that is 0.15 eV wider.", "The electrons with a U may settle in several states, and this is the lowest that a search found in this cell."]}, "run_times": {"this_property": ["r²SCAN+U single point with density of states (12 atoms, 4×4×4 k-mesh, 9×9×9 k-mesh for the density of states, spin-polarised): 3.7 min on 16 vCPUs (Intel Xeon)."]}}